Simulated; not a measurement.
{"film": "amorphous InGaZnO₄ (cooled at 3 K/ps)", "defect": "one added H", "series": "Added H atoms in amorphous InGaZnO₄ (cooled at 3 K/ps), from site to site", "method": "Plane-wave PAW DFT in our DFT code, at the one k-point (¼, ¼, ¼) and at the film's own fixed lattice. r²SCAN found the structures, with the middle of a smooth cutoff at 330 eV in the searches and then at 540 eV. HSE06, DD-PBE0 and HISS are single points at those structures, at 510 eV. DD-PBE0 has 1/ε∞ = 0.275 of exact exchange, by the film's calculated ε∞, and HISS is a double range-separated hybrid. An even number of electrons was relaxed without spin, and then tested for a lower magnetic state in r²SCAN, but in the hybrids only at saddles with a narrow gap. \"HSE06, relaxed\" is no single point, but has each structure converged again in HSE06. At each charge DFT relaxed starting structures about the site, and for a full shell that stayed there a learned potential proposed more. The lowest form at the site was taken, which needn't be the lowest in the cell. Where hops were searched, it then settled, step by step, into any lower minimum that it reaches with its electrons kept, either over less than 0.2 eV or, if that minimum is no hop away, by a way no higher than its lowest hop. Values are for the settled form unless they say otherwise. H was searched throughout one sphere, of radius 3.5 Å about an O, so its forms lie at different places. At +1 it's a hydroxyl. At −1 it was searched as H⁻ on metal, and separately as a hydroxyl beside two electrons that metals trap within 4.2 Å of the H, and a level takes the lower of those in each method unless it says otherwise. That second search mostly began by drawing two metals together as the O between them made way. It had no learned potential, hops or settling, so how fast its form arises is unknown, and charge 0 wasn't started from it. A formation energy has the Fermi level at the conduction edge, counts O from ½O₂ and H from ½H₂ at rest, and has Kumagai and Oba's correction for a charge's images. A level (q/q′) is the Fermi level at which those charges tie. Levels are counted from the same method's conduction edge in the perfect cell, with its atoms at rest, so a negative one is in the gap and a positive one in the band. That edge is at Γ, from a 2×2×2 mesh. Electrons that spread over more than a quarter of the atoms are the band's, and give no value. Atoms' shares and charges, lengths and harmonic wavenumbers are r²SCAN's. A free energy adds the ideal gas and three modes for each atom that comes or goes, and no other change in the film's vibrations or edges. To see whether the glass itself had relaxed, each full shell's form was undone, with any missing O put back in the best of up to 25 holes. A form one hop away wasn't, and may include such a gain. It's the end of one of the lowest few hops, and others may end lower. In, Ga and Zn count as bonded to O within 2.65, 2.35 and 2.5 Å, and to H within 2.45, 2.2 and 2.25. A bond to O is broken or made if it passes that by 0.15 Å on both sides. Coordinates are in Å from the O, the vacant site, the H or the middle of two H.", "film's_making": "The film is modelled by 8 cubic, periodic and stoichiometric cells of 168 atoms, with no surface and no hydrogen of their own. A learned potential cooled each from a melt, at 3 K/ps from 1,900 to 700 K, at no pressure. r²SCAN relaxed the cells to zero pressure, though a cube keeps a shear stress of about 1 GPa, and aged them: it put a vacancy (neutral, and +2) or a proton at each O, or a hydride beside each metal atom, relaxed, undid that and relaxed again, and kept any form that was over 0.04 eV lower with no O–O or metal–metal bond. A wider search can still find lower ones. A sputtered or ALD film isn't made so, and its structure may differ.", "known_errors": "At 34 sites r²SCAN's search was repeated with twice the effort and another seed. Of their 60 forms, 49 kept their energy within 0.05 eV. Seven came out lower, by up to 0.4 eV (about 30% of r²SCAN's gap), and four higher, by up to 0.75. Forms in five compositions were relaxed again in cells eight times as large, in r²SCAN at the lower cutoff and with no new search. Some bare vacancies then gave their electrons to the band, and fell by 0.4 to 1.5 eV (30% of r²SCAN's gap or more), so the small cell can hold forms that a film wouldn't. They were all three neutral ones whose filled level lay within 0.3 eV of the conduction edge, three of 13 from there to 0.7, and seven of nine at +1 within 0.6, but none of 13 deeper forms. With electrons kept at the defect, 39 levels moved by 0.05 eV (root mean square; 4% of that gap), and 81 formation energies by 0.06, but 20 others, in which more than five atoms move over 0.5 Å, by 0.18 (15%). At the same structures, 16 r²SCAN levels differed in VASP by 0.04 eV, and 40 formation energies by 0.07 (root mean squares; 3 and 5% of the gap). From each method's conduction edge, 29 levels lay on average 0.57 eV higher in r²SCAN than in the RPA with G₀W₀'s edge, and 0.40 higher in HSE06 (19 and 14% of G₀W₀'s gap). DD-PBE0's and HISS's differed from the RPA's by 2 and 5% of it (root mean squares), though their gaps are 17% wider. Those tests were made before the hydroxyl was searched at −1. With about twice the starts its energy stayed within 0.05 eV at 17 of 24 sites, fell at six, by up to 0.3 eV (about 25% of r²SCAN's gap), and rose at one, by 0.4. A site then also starts from the whole cell's other minima, which lowered about one in eight, by a median of 0.3 eV and up to 1.2. Others may be missed by as much. In cells eight times as large, 20 forms with two electrons trapped beside one H were relaxed again too. Five of the nine whose filled level lay over r²SCAN's conduction edge or within 0.3 eV of it gave them to the band, but none of 11 deeper ones. With their electrons kept, their levels moved by 0.05 eV (root mean square; 3% of r²SCAN's gap). With the hydroxyl, 13 r²SCAN levels differed in VASP by 0.02 eV (2% of the gap), and 11 lay on average 0.57 eV over the RPA's, HSE06's 0.36 over, DD-PBE0's 0.04 under and HISS's 0.06 over (19, 12, 1 and 2% of G₀W₀'s gap). The correction for images puts its whole charge at the H, which by a model of two point charges lowers its level by about 0.02 eV.", "lab_check": "We found no measured thermodynamic level or formation energy of this defect in an amorphous film, so those and their trends with composition are unchecked. r²SCAN and HSE06 make H a shallow donor in crystalline ZnO, In₂O₃ and β-Ga₂O₃, as H or muonium is observed to be, while DD-PBE0 and HISS put its (+1/−1) level 0.3 eV under β-Ga₂O₃'s conduction edge. In dense amorphous InGaZnO₄ each method makes the lowest H⁺ stabler than the lowest H⁻ up to the conduction edge, in all eight cells, and in HSE06 no neutral atom was stable at any of 58 sites, as measured carriers and muons imply. A hydroxyl beside two trapped electrons, which was searched after that check, is stabler than the cell's lowest H⁺ at the edge in one of them in DD-PBE0 and HISS, and in none in r²SCAN or HSE06. With no bar set, H⁻'s filled level there (at the 50 or so sites where it stood out from the valence band) was on average 27% shallower in HSE06 than a measured state that grows with H but may be OH's, and 3 to 6% deeper in HISS and DD-PBE0. Five of hydrogen's harmonic wavenumbers in crystalline ZnO and In₂O₃ were 5.3% from measured ones in r²SCAN (root mean square, with the stretches' anharmonicity taken out), which just misses our bar of 5%. HSE06's gap of amorphous InGaZnO₄ is 21% under measured ones, and DD-PBE0's and HISS's are 8 to 9% over.", "cell": {"atoms": "In24 Ga24 Zn24 O96", "side_Å": 12.76, "film's_density_g/cm³": 5.88}, "site": "cell 4, site 98, an O that was chosen at random, apart from its cell's others", "cell's_gap_eV": {"r²SCAN": 1.55, "HSE06": 2.65, "DD-PBE0": 3.59, "HISS": 3.59, "HSE06, relaxed": 2.69}, "calculated_static_permittivity_in_the_correction": 12.8, "charges": [{"charge": "+1", "starting_structures": "51, of which 10 went to another place or bonding", "hydrogen_is": "a hydroxyl", "hydrogen": [{"nearest_O_Å": 0.98, "next_O_Å": 1.81, "between_those_O_Å": 2.71, "nearest_O's_metals": "In at 2.12 Å (6 O), In at 2.14 Å (6 O)", "Bader_charge_e": 0.61}], "from_the_chosen_site_Å": 2.99, "film's_change": {"furthest_move": "O by 0.56 Å", "move_over_0.5_Å": "1 O"}, "atoms_within_3.5_Å_xyz": "H 0.00 0.00 0.00; O 0.25 0.56 0.76; O -1.25 -0.86 -0.99; Ga -1.63 0.88 -1.73; Ga -2.39 -0.74 0.45; In 2.34 0.75 1.06; In -1.06 2.22 1.10; O -2.54 1.04 -0.04; O 0.37 -2.75 0.75; O -1.82 -0.77 2.17; In 0.04 -1.43 2.59; O -0.78 2.60 -1.24; O 2.73 -1.23 -0.22; In -0.37 -2.71 -1.50; O 1.17 -1.59 -2.48; O 2.24 2.22 -0.65; O 1.88 -0.52 2.66; O -0.34 0.88 -3.19; In 1.08 2.19 -2.41", "H's_wavenumbers_cm⁻¹": [3406, 1020, 788], "formation_energy_eV": {"r²SCAN": -0.85, "HSE06": -0.75, "DD-PBE0": -0.38, "HISS": -0.49, "HSE06, relaxed": -0.72}, "of_which_the_images'_correction_in_r²SCAN_eV": 0.11, "to_add_for_a_free_energy_eV": {"for its H, against 0.05 bar of H₂": {"100 °C": 0.44}}}, {"charge": "0", "searched_without": "any start from the hydroxyl beside trapped electrons, which with one electron may be a form too, and the lowest", "starting_structures": "2, of which 1 gave electrons to the conduction band", "hydrogen_is": "H on metal", "hydrogen": [{"nearest_O_Å": 2.159, "its_metals": "Zn at 1.83 Å (4 O)", "Bader_charge_e": -0.14}], "from_the_chosen_site_Å": 2.3, "film's_change": {"furthest_move": "O by 0.19 Å"}, "formation_energy_eV": {"r²SCAN": 2.2, "HSE06": 2.45, "DD-PBE0": 2.47, "HISS": 2.61, "HSE06, relaxed": 2.41}}, {"charge": "−1", "searched_as": "H⁻ on metal", "starting_structures": "45, of which 7 went to another place or bonding and 16 gave electrons to the conduction band", "hydrogen_is": "H on metal", "hydrogen": [{"nearest_O_Å": 2.453, "its_metals": "Ga at 1.64 Å (4 O), Zn at 1.84 Å (4 O)", "Bader_charge_e": -0.48}], "from_the_chosen_site_Å": 2.11, "film's_change": {"furthest_move": "Ga by 0.53 Å", "move_over_0.5_Å": "1 Ga", "bonds_broken": "1 Ga–O"}, "atoms_within_3.5_Å_xyz": "H 0.00 0.00 0.00; Ga 0.63 1.17 0.96; Zn -0.02 -1.63 0.86; O 1.46 -1.93 -0.37; O 0.69 2.32 -0.53; O 0.77 -0.43 2.36; Zn -0.62 1.54 -1.91; O -1.98 -1.49 0.63; O 0.86 0.34 -2.45; Ga 0.89 -1.46 -2.01; O -1.00 1.74 1.75; Zn -2.22 0.19 1.45; O -2.01 0.11 -1.78; Ga -2.06 -1.63 -1.22; O 2.63 1.14 1.01; In 2.42 1.52 -1.42; O -0.60 -2.49 -1.93", "H's_wavenumbers_cm⁻¹": [1643, 1138, 737], "highest_filled_Kohn–Sham_level_with_over_8%_on_H,_where_near_or_over_the_valence_edge_eV": {"r²SCAN": -0.8, "HSE06": -1.71, "DD-PBE0": -2.62, "HISS": -2.55, "HSE06, relaxed": -1.77}, "formation_energy_eV": {"r²SCAN": 1.75, "HSE06": 1.62, "DD-PBE0": 1.22, "HISS": 1.28, "HSE06, relaxed": 1.58}, "of_which_the_images'_correction_in_r²SCAN_eV": 0.12, "a_lower_form_one_hop_away": {"hop": "H moves among the metals", "barrier_in_r²SCAN_eV": 0.73, "formation_energy_eV": {"r²SCAN": 1.68, "HSE06": 1.51, "DD-PBE0": 1.1, "HISS": 1.1, "HSE06, relaxed": 1.49}}, "to_add_for_a_free_energy_eV": {"for its H, against 0.05 bar of H₂": {"100 °C": 0.33, "250 °C": 0.46}}}, {"charge": "−1", "searched_as": "a hydroxyl beside two trapped electrons", "starting_structures": "101, of which 54 gave electrons to the conduction band, 11 went to another place or bonding and 4 trapped their charge elsewhere in the film. The structure given was relaxed from a minimum of another search in this cell", "hydrogen_is": "a hydroxyl", "hydrogen": [{"nearest_O_Å": 0.977, "next_O_Å": 1.83, "between_those_O_Å": 2.71, "nearest_O's_metals": "In at 2.14 Å (6 O), In at 2.14 Å (6 O)", "Bader_charge_e": 0.6}], "trapped_electrons": {"of_the_highest_filled_level": "In with 3 O has 34% (and gains 0.92 e)"}, "from_the_chosen_site_Å": 2.99, "film's_change": {"furthest_move": "O by 1.66 Å", "move_over_0.5_Å": "3 O and 2 Zn", "bonds_broken": "2 In–O and 3 Zn–O", "bonds_made": "1 In–O, 1 Ga–O and 2 Zn–O"}, "atoms_within_3.5_Å_xyz": "H 0.00 0.00 0.00; O 0.19 0.52 0.81; O -1.24 -0.88 -1.02; Ga -1.63 0.85 -1.77; Ga -2.40 -0.79 0.41; In 2.30 0.72 1.07; In -1.13 2.19 1.04; O -2.61 0.97 -0.08; O 0.33 -2.77 0.73; O 2.60 -1.23 -0.32; O -1.86 -0.89 2.13; O -0.91 2.58 -1.20; In 0.02 -1.46 2.61; O 2.16 2.15 -0.64; In -0.41 -2.72 -1.56; O 1.12 -1.66 -2.58; O 1.84 -0.53 2.71; O -0.36 0.91 -3.23", "H's_wavenumbers_cm⁻¹": [3465, 1024, 749], "trapped_electrons'_Kohn–Sham_level_eV": {"r²SCAN": -0.22, "HSE06": -0.75, "DD-PBE0": -1.56, "HISS": -1.2, "HSE06, relaxed": -0.86}, "formation_energy_eV": {"r²SCAN": 0.92, "HSE06": 0.7, "DD-PBE0": 0.31, "HISS": 0.45, "HSE06, relaxed": 0.65}, "of_which_the_images'_correction_in_r²SCAN_eV": 0.07, "to_add_for_a_free_energy_eV": {"for its H, against 0.05 bar of H₂": {"100 °C": 0.44}}, "relaxed_at_+1,_in_r²SCAN_at_the_lower_cutoff": {"over_the_form_given_at_+1_eV": 0.0, "film's_furthest_atom_from_its_first_place_Å": 0.56}}], "level_(+1/−1)_from_the_conduction_edge_eV": {"r²SCAN": 0.88, "HSE06": 0.72, "DD-PBE0": 0.34, "HISS": 0.47, "HSE06, relaxed": 0.69}, "that_level_with_each_form_at_−1_eV": {"searched as H⁻ on metal": {"r²SCAN": 1.3, "HSE06": 1.18, "DD-PBE0": 0.8, "HISS": 0.89, "HSE06, relaxed": 1.15}, "searched as a hydroxyl beside two trapped electrons": {"r²SCAN": 0.88, "HSE06": 0.72, "DD-PBE0": 0.34, "HISS": 0.47, "HSE06, relaxed": 0.69}}, "that_level_with_the_lower_forms_one_hop_away_eV": {"r²SCAN": 0.88, "HSE06": 0.72, "DD-PBE0": 0.34, "HISS": 0.47, "HSE06, relaxed": 0.69}, "stable_charge_at_the_conduction_edge,_before_any_hop": {"r²SCAN": "+1", "HSE06": "+1", "DD-PBE0": "+1", "HISS": "+1", "HSE06, relaxed": "+1"}, "those_methods_agree_on_it": true, "notes": ["In the second form at −1, in r²SCAN, the highest filled level lies over the conduction edge or within 0.3 eV of it, so in a larger cell the band may take its electrons."], "note_on_the_runs": "A run of rough relaxations has up to four, with the time of all and the steps of the longest.", "run_times": ["rough r²SCAN relaxations of a search, in our DFT code, 30 runs (168 to 169 atoms): 49 to 573 s each on 8 vCPUs (AMD EPYC, Intel Xeon).", "relaxations with a learned potential, and not DFT, 2 runs (169 atoms): 7 to 8 s each on one shared H100.", "r²SCAN relaxation and single point, in our DFT code, 5 runs (168 to 169 atoms): 225 to 403 s each on 8 vCPUs (AMD EPYC).", "single points in HSE06, DD-PBE0, HISS, with the search for lower states, in our DFT code, 4 runs (168 to 169 atoms): 43 to 85 s each on one H200.", "HSE06 relaxation and single point, in our DFT code, 4 runs (168 to 169 atoms): 19 to 49 s each on one H200.", "r²SCAN force constants by finite differences, in our DFT code, 3 runs (169 atoms): 283 to 433 s each on 8 vCPUs (AMD EPYC).", "the molecule H₂ in each method, in our DFT code (2 atoms): 149 s on 8 vCPUs (AMD EPYC).", "rough r²SCAN relaxations of a search, in our DFT code, 28 runs (168 to 169 atoms): 57 to 1,780 s each on 4 vCPUs (AMD EPYC, Intel Xeon).", "single points in HSE06, DD-PBE0, HISS, with the search for lower states, in our DFT code (169 atoms): 45 s on one H100.", "HSE06 relaxation and single point, in our DFT code (169 atoms): 28 s on one H100.", "single points in r²SCAN, HSE06, DD-PBE0, HISS, with the search for lower states, in our DFT code (168 atoms): 173 s on one H200.", "single points in HSE06, with the search for lower states, in our DFT code (168 atoms): 38 s on one H200."]}